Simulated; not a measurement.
{"formula": "C6H6N2O8U", "space_group": "Pc", "property": "spin–orbit splittings at the band edges", "method": {"name": "r²SCAN with spin–orbit coupling", "program": "dft", "known_error": "In our tests on 11 semiconductors with no atom heavier than tellurium, r²SCAN's split-off energies were typically 5% under the measured ones (in Carrier and Wei, arXiv:cond-mat/0403409), while its gaps are usually too narrow, and its spin splittings have had only one test against measurement (Sakano et al., arXiv:1205.3005)."}, "notes": ["The bands, and so the gap, were made self-consistent with spin–orbit coupling, with no atom moved.", "Coordinates of k are in the reciprocal axes of the conventional cell.", "The remaining notes are on the crystal's structure and ground state.", "Where empty 5f levels set the gap, that in r²SCAN+rVV10 can be far narrower than a hybrid functional's, and we haven't tested it against measurement.", "With spin–orbit coupling a gap in r²SCAN+rVV10 is usually too narrow, so it needn't be nearer the real one than the gap without."], "caution": "Some of these results are doubtful; see the notes after them.", "values": {"r²SCAN_gap_without_the_coupling_eV": 2.35, "r²SCAN_gap_with_the_coupling_eV": 2.14, "valence_top_at": "near k = (0, 0.47, 0.02)", "conduction_bottom_at": "near k = (0, 0.5, 0.25)", "valence_spin_splitting_meV": 3, "valence_spin_splitting_coefficient_α_eV_Å": 0.07, "conduction_spin_splitting_meV": 14, "conduction_spin_splitting_coefficient_α_eV_Å": 0.08}, "structure": {"cell": {"a": 5.319, "b": 6.225, "c": 14.466, "beta": 99.02}, "sites": [["U", "2a", -0.0072, 0.1988, -0.0005], ["C", "2a", 0.0677, 0.3045, 0.7827], ["C", "2a", 0.2048, 0.0953, 0.7915], ["C", "2a", 0.3156, 0.2068, 0.3775], ["C", "2a", 0.3531, 0.03, 0.7255], ["C", "2a", 0.3682, 0.1529, 0.6362], ["C", "2a", 0.4705, 0.2688, 0.3129], ["O", "2a", 0.0914, 0.4183, 0.7144], ["O", "2a", 0.1843, 0.1156, 0.5686], ["O", "2a", 0.2867, 0.3362, 0.0294], ["O", "2a", 0.5549, 0.2661, 0.6334], ["O", "2a", 0.7014, 0.0598, 0.9692], ["O", "2a", 0.8161, 0.4405, 0.5113], ["O", "2a", 0.8933, 0.231, 0.1522], ["O", "2a", 0.9436, 0.351, 0.8484], ["N", "2a", 0.1886, 0.0219, 0.3678], ["N", "2a", 0.4916, 0.1491, 0.2383], ["H", "2a", 0.3037, 0.3021, 0.4392], ["H", "2a", 0.5853, 0.4136, 0.3231], ["H", "2a", 0.6852, 0.4015, 0.55], ["H", "2a", 0.7295, 0.1981, 0.1754], ["H", "2a", 0.9512, 0.3361, 0.531], ["H", "2a", 0.9616, 0.3675, 0.1844]], "relaxed_in": "r²SCAN+rVV10", "starting_structure": "a measured one from the Crystallography Open Database"}, "ground_state": {"method": "r²SCAN+rVV10", "program": "dft", "energy_above_hull_meV_per_atom": 168, "magnetic_order": "none"}, "notes_on_the_results": {"notes": ["r²SCAN's gap with the coupling, 2.14 eV, is well under HSE06's with spin–orbit coupling, 3.85, which can make the spin splittings many times too large.", "Without the coupling, neither edge is a threefold level that lies clear of the other bands, so no split-off energy is given.", "Spins at the valence edge: the band's two branches lie 2.7 meV apart. The edge lies 0.033 Å⁻¹ from the zone-boundary point k = (0, 0.5, 0), where time reversal makes them meet, and under 1 meV higher than the band there. Near that point they part by 2αk, with a linear coefficient α of 0.07 eV Å roughly across [1 0 0] and next to nothing along it. The spins mix Rashba's pattern with Dresselhaus's. Their component along any one axis makes up at most 74% of their squared length, with each direction of k weighted by its splitting squared.", "Spins at the conduction edge: the band's two branches lie 14 meV apart. The edge lies 0.110 Å⁻¹ from the zone-boundary point k = (0, 0.5, 0), where time reversal makes them meet, and 4.8 meV lower than the band there. Near that point they part by 2αk, with a linear coefficient α of 0.08 eV Å roughly along [1 0 −3] and next to nothing across it. The spins keep mostly to one axis, along [0 1 0]. Their component along it makes up 99% of their squared length, with each direction of k weighted by its splitting squared."]}, "run_times": {"this_property": ["r²SCAN single point, 2 runs (46 atoms): 17 s (24 k-points) and 33 s (80 k-points) on 16 vCPUs.", "r²SCAN single point with band energies, 2 runs (46 atoms, 24 k-points): 42 s (bands at 61 k-points) and 44 s (bands at 23 k-points) on 16 vCPUs (Intel Xeon).", "r²SCAN+SOC single point with band energies (46 atoms, 24 k-points, with a search for the band edges): 26 min on 16 vCPUs (Intel Xeon).", "Together these used 7.5 vCPU-hours."]}}